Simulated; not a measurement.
{"material": "ZnO with Hf on 2.08% of the cation sites and compensating vacancies on 2.08% of the cation sites, stress-free", "series": ["ZnO with 1 X on cation sites and 1 cation vacancy, in a cell of 48 formula units, stress-free: the element X changes", "ZnO with n Hf on cation sites and n cation vacancies, in a cell of 48 formula units, stress-free: the number n changes"], "method": "Plane-wave PAW DFT in our DFT code, with static nuclei, in a neutral periodic cell of 48 formula units, Zn46HfO48. Structures were searched with the learned potential PET-MAD, which also proposed the steps, and relaxed on r²SCAN+rVV10's forces at the k-point (¼, ¼, ¼). Values in r²SCAN, PBEsol and LDA are each relaxed again in that functional, on its own lattice, and HSE06's are single points on the r²SCAN+rVV10 structures. Energies, gaps and charges are taken on four k-points that include Γ, after a search for lower electronic states, which also tries spin in the main method, and in the others if the gap is narrow. A gap is between the last filled and the first empty level there, a defect's included. The smooth cutoff is centred at 570 eV, or 510 eV in HSE06. The cell's size and c/a are free, and it keeps its hexagonal or cubic shape. The cations are in one fixed quasi-random arrangement. Coordinations are Hoppe's effective ones, with their weighted bond lengths. PET-MAD tried each compensating vacancy or guest anion on each site in turn, separately in each stress-free phase. The layered structure is the wurtzite's own cell, relaxed with each column's mean buckling held at zero, so it needn't be a minimum. Rock salt and zinc blende have a quasi-random arrangement of their own. Two cells' levels are lined up by the mean electrostatic potential at their O atoms. There is no vibrational, surface or interface energy.", "known_errors": ["The checks against measurements give mean differences, for r²SCAN+rVV10 unless another method is named. Our marks were set beforehand. A value's is in brackets, and changes between compositions or stresses have to be within 50% of their size, with 80% going the right way.", "The lattice constant a, against AlScN and GaScN films: 0.8% off on 13 values (mark 1%); the changes are 31% off; 9 of 9 go the right way. This met our marks.", "The ratio c/a, against AlScN, AlBN, GaScN and ZnMgO films: 0.9% off on 20 values (mark 1.5%); the changes are 33% off; 12 of 12 go the right way. This met our marks.", "The HSE06 gap, against AlScN, AlBN, AlYN and ZnMgO films: 12% off on 13 values (mark 10%); the changes are 39% off; 7 of 8 go the right way. This missed our marks.", "The dopant's share past which rock salt is lower than wurtzite, against where it first appears in films: 33% off on 4 values (mark 25%). This missed our marks. It's 49% against 35 to 40% in AlScN, 37% against 58% in ZnMgO, and 19% against 30% in AlCrN.", "Other dopants weren't checked, nor the effects of vacancies or strain.", "VASP's r²SCAN+rVV10 differs by 1% on 7 energies (of 339 meV per formula unit on average).", "In undoped crystals, on 33 energies (of 350 meV per formula unit on average), the differences from the RPA are 3% for r²SCAN+rVV10, 5% for r²SCAN, 9% for PBEsol, 6% for LDA and 4% for HSE06.", "A doped cell's stress-free phases are searched twice, the second time harder. So a lower form may remain.", "Another quasi-random arrangement of the dopants changed 36 energies between phases by 5% on average, and 27 meV per formula unit at most."], "energy_over_the_wurtzite_phase_meV_per_formula_unit": {"layered hexagonal (held flat)": {"r²SCAN+rVV10": 76.2, "r²SCAN": 86.6, "PBEsol": 90.0, "LDA": 91.0, "HSE06": 97.3, "methods_agree_on_the_sign": "yes"}, "rock salt": {"r²SCAN+rVV10": 111.3, "r²SCAN": 164.5, "PBEsol": 182.1, "LDA": 171.6, "HSE06": 219.6, "methods_agree_on_the_sign": "yes"}, "zinc blende": {"r²SCAN+rVV10": 26.0, "r²SCAN": 26.2, "PBEsol": 21.4, "LDA": 21.1, "HSE06": 32.0, "methods_agree_on_the_sign": "yes"}}, "lowest_of_these": {"r²SCAN+rVV10": "wurtzite", "r²SCAN": "wurtzite", "PBEsol": "wurtzite", "LDA": "wurtzite", "HSE06": "wurtzite"}, "changes": {"from": "ZnO, stress-free", "the layered hexagonal (held flat) phase's energy over the wurtzite phase's, in meV per formula unit": {"r²SCAN+rVV10": -31.4, "r²SCAN": -32.2, "PBEsol": -31.7, "LDA": -33.4, "HSE06": -33.9, "methods_agree_on_the_sign": "yes"}, "the rock salt phase's energy over the wurtzite phase's, in meV per formula unit": {"r²SCAN+rVV10": -40.4, "r²SCAN": -41.4, "PBEsol": -42.1, "LDA": -45.1, "HSE06": -43.8, "methods_agree_on_the_sign": "yes"}, "the zinc blende phase's energy over the wurtzite phase's, in meV per formula unit": {"r²SCAN+rVV10": 8.6, "r²SCAN": 8.2, "PBEsol": 7.4, "LDA": 7.9, "HSE06": 9.1, "methods_agree_on_the_sign": "yes"}, "the wurtzite phase's gap, in eV": {"r²SCAN+rVV10": -0.17, "r²SCAN": -0.19, "PBEsol": -0.17, "LDA": -0.18, "HSE06": -0.24, "methods_agree_on_the_sign": "yes"}, "the wurtzite phase's last filled and first empty levels, in eV": {"HSE06": [0.3, 0.07]}}, "phases": {"wurtzite": {"search": "PET-MAD relaxed 91 starts, of which 91 kept this phase, and r²SCAN+rVV10 refined 14.", "r²SCAN+rVV10": {"a_A": 3.239, "c_A": 5.178, "c_over_a": 1.599, "mean_u": 0.3872, "least_and_most_buckling_of_a_column_A": [0.08, 0.62], "volume_per_cation_site_A3": 23.53, "by_element": {"Zn": {"coordination": 4.0, "bond_A": 1.965, "bader_charge_e": 1.29}, "Hf": {"coordination": 4.7, "bond_A": 2.022, "bader_charge_e": 2.61}, "O": {"coordination": 3.9, "bond_A": 1.967, "bader_charge_e": -1.29}}}, "r²SCAN": {"a_A": 3.249, "c_A": 5.198}, "PBEsol": {"a_A": 3.242, "c_A": 5.202}, "LDA": {"a_A": 3.2, "c_A": 5.141}, "gap_eV": {"r²SCAN+rVV10": 1.04, "r²SCAN": 1.07, "PBEsol": 0.55, "LDA": 0.63, "HSE06": 2.33}, "lowest_sites_found": [{"what": "cation vacancy", "bonded_sites": ["O", "O", "O", "O"], "nearest_dopant_A": 5.2}]}, "layered hexagonal (held flat)": {"r²SCAN+rVV10": {"a_A": 3.407, "c_A": 4.49, "c_over_a": 1.318, "mean_u": 0.5, "least_and_most_buckling_of_a_column_A": [0.0, 0.0], "volume_per_cation_site_A3": 22.57, "by_element": {"Zn": {"coordination": 4.3, "bond_A": 2.014, "bader_charge_e": 1.31}, "Hf": {"coordination": 4.9, "bond_A": 2.009, "bader_charge_e": 2.61}, "O": {"coordination": 4.2, "bond_A": 2.014, "bader_charge_e": -1.31}}}, "r²SCAN": {"a_A": 3.413, "c_A": 4.519}, "PBEsol": {"a_A": 3.405, "c_A": 4.53}, "LDA": {"a_A": 3.366, "c_A": 4.464}, "gap_eV": {"r²SCAN+rVV10": 1.54, "r²SCAN": 1.59, "PBEsol": 1.04, "LDA": 1.16, "HSE06": 2.84}, "last_filled_and_first_empty_levels'_shifts_from_the_wurtzite_phase_eV": {"HSE06": [-0.47, 0.04]}}, "rock salt": {"search": "PET-MAD relaxed 91 starts, of which 91 kept this phase, and r²SCAN+rVV10 refined 7.", "r²SCAN+rVV10": {"a_A": 4.262, "volume_per_cation_site_A3": 19.36, "by_element": {"Zn": {"coordination": 5.9, "bond_A": 2.125, "bader_charge_e": 1.34}, "Hf": {"coordination": 6.0, "bond_A": 2.08, "bader_charge_e": 2.67}, "O": {"coordination": 5.8, "bond_A": 2.125, "bader_charge_e": -1.34}}}, "r²SCAN": {"a_A": 4.276}, "PBEsol": {"a_A": 4.272}, "LDA": {"a_A": 4.221}, "gap_eV": {"r²SCAN+rVV10": 1.58, "r²SCAN": 1.57, "PBEsol": 0.88, "LDA": 1.1, "HSE06": 2.8}, "last_filled_and_first_empty_levels'_shifts_from_the_wurtzite_phase_eV": {"HSE06": [-0.24, 0.23]}, "lowest_sites_found": [{"what": "cation vacancy", "bonded_sites": ["O", "O", "O", "O", "O", "O"], "nearest_dopant_A": 6.0}]}, "zinc blende": {"search": "PET-MAD relaxed 91 starts, of which 90 kept this phase, and r²SCAN+rVV10 refined 5.", "r²SCAN+rVV10": {"a_A": 4.549, "volume_per_cation_site_A3": 23.53, "by_element": {"Zn": {"coordination": 4.0, "bond_A": 1.964, "bader_charge_e": 1.28}, "Hf": {"coordination": 4.0, "bond_A": 1.959, "bader_charge_e": 2.54}, "O": {"coordination": 3.9, "bond_A": 1.965, "bader_charge_e": -1.28}}}, "r²SCAN": {"a_A": 4.563}, "PBEsol": {"a_A": 4.558}, "LDA": {"a_A": 4.5}, "gap_eV": {"r²SCAN+rVV10": 1.06, "r²SCAN": 1.09, "PBEsol": 0.58, "LDA": 0.67, "HSE06": 2.33}, "last_filled_and_first_empty_levels'_shifts_from_the_wurtzite_phase_eV": {"HSE06": [-0.11, -0.12]}, "lowest_sites_found": [{"what": "cation vacancy", "bonded_sites": ["O", "O", "O", "O"], "nearest_dopant_A": 3.2}]}}, "r²SCAN+rVV10_structure_of_the_wurtzite_phase": {"cell_A": [[9.717, 0.0, 0.0], [0.0, 11.22, 0.0], [0.0, 0.0, 10.357]], "fractional_positions": {"Zn": "0.0042 0.0009 0.9973; 0.1675 0.2478 0.9976; 0.9995 0.1672 0.2506; 0.1657 0.4177 0.2496; 0.9926 0.0007 0.5047; 0.1610 0.2569 0.5044; 0.9996 0.1669 0.7527; 0.1668 0.4159 0.7533; 0.9989 0.5003 0.0009; 0.1685 0.7511 0.9969; 0.9988 0.6664 0.2489; 0.1627 0.9138 0.2328; 0.9981 0.5000 0.5022; 0.1631 0.7421 0.5043; 0.0004 0.6675 0.7534; 0.1693 0.9177 0.7595; 0.4990 0.2478 0.9976; 0.3333 0.1717 0.2337; 0.5010 0.4177 0.2496; 0.5055 0.2570 0.5043; 0.3335 0.1643 0.7593; 0.5000 0.4160 0.7533; 0.3332 0.4968 0.0006; 0.4979 0.7511 0.9969; 0.3334 0.6650 0.2497; 0.5041 0.9138 0.2329; 0.3332 0.5006 0.5015; 0.5035 0.7420 0.5043; 0.3334 0.6656 0.7527; 0.4976 0.9177 0.7596; 0.6623 0.0009 0.9973; 0.8332 0.2508 0.0024; 0.6672 0.1672 0.2506; 0.8333 0.4169 0.2513; 0.6740 0.0006 0.5047; 0.8332 0.2493 0.5013; 0.6672 0.1669 0.7527; 0.8334 0.4171 0.7518; 0.6675 0.5003 0.0009; 0.8332 0.7524 0.9991; 0.6680 0.6664 0.2489; 0.8334 0.9169 0.2476; 0.6685 0.5000 0.5022; 0.8333 0.7497 0.5022; 0.6664 0.6676 0.7534; 0.8334 0.9171 0.7551", "Hf": "0.3334 0.0002 0.4735", "O": "0.9994 0.0017 0.1915; 0.1645 0.2510 0.1916; 0.0013 0.1657 0.4421; 0.1660 0.4195 0.4408; 0.0010 0.0001 0.6925; 0.1670 0.2489 0.6921; 0.9978 0.1684 0.9421; 0.1645 0.4176 0.9427; 0.9991 0.4999 0.1922; 0.1671 0.7475 0.1911; 0.9978 0.6654 0.4402; 0.1590 0.9120 0.4452; 0.0005 0.5004 0.6920; 0.1677 0.7505 0.6922; 0.9985 0.6657 0.9427; 0.1593 0.9120 0.9417; 0.3334 0.0003 0.2605; 0.5022 0.2510 0.1916; 0.3332 0.1755 0.4452; 0.5006 0.4196 0.4408; 0.3335 0.0001 0.6718; 0.4998 0.2490 0.6921; 0.3332 0.1757 0.9415; 0.5020 0.4176 0.9427; 0.3334 0.4988 0.1922; 0.4997 0.7475 0.1911; 0.3333 0.6681 0.4413; 0.5078 0.9119 0.4451; 0.3334 0.4990 0.6913; 0.4991 0.7505 0.6922; 0.3333 0.6628 0.9422; 0.5072 0.9120 0.9418; 0.6675 0.0017 0.1916; 0.8334 0.2504 0.1936; 0.6651 0.1657 0.4422; 0.8333 0.4152 0.4421; 0.6659 0.0000 0.6925; 0.8334 0.2503 0.6909; 0.6686 0.1684 0.9421; 0.8332 0.4164 0.9418; 0.6677 0.4999 0.1922; 0.8334 0.7507 0.1911; 0.6688 0.6655 0.4402; 0.8333 0.9153 0.4393; 0.6663 0.5005 0.6920; 0.8334 0.7508 0.6920; 0.6680 0.6657 0.9427; 0.8332 0.9190 0.9438"}}, "run_times": ["one phase's search with PET-MAD, and its r²SCAN+rVV10 relaxations in our DFT code, 6 runs (95 atoms): 248 to 1,347 s each on 8 vCPUs (AMD EPYC 9755, Intel Xeon).", "one route's r²SCAN+rVV10 relaxations and elastic bands in our DFT code, with starts and steps from PET-MAD (95 atoms): 731 s on 8 vCPUs (AMD EPYC 9755).", "r²SCAN+rVV10 single points in our DFT code, with a search for lower electronic states and Bader charges (95 atoms): 875 s on 8 vCPUs (AMD EPYC 9755).", "the phases, bands and saddle relaxed again in r²SCAN, in our DFT code, with steps from PET-MAD (95 atoms): 631 s on 8 vCPUs (AMD EPYC 9755).", "r²SCAN single points in our DFT code, with a search for lower electronic states (95 atoms): 415 s on 8 vCPUs (AMD EPYC 9755).", "the phases, bands and saddle relaxed again in PBEsol, in our DFT code, with steps from PET-MAD (95 atoms): 401 s on 8 vCPUs (AMD EPYC 9755).", "PBEsol single points in our DFT code, with a search for lower electronic states (95 atoms): 409 s on 8 vCPUs (AMD EPYC 9755).", "the phases, bands and saddle relaxed again in LDA, in our DFT code, with steps from PET-MAD (95 atoms): 371 s on 8 vCPUs (AMD EPYC 9755).", "LDA single points in our DFT code, with a search for lower electronic states (95 atoms): 334 s on 8 vCPUs (AMD EPYC 9755).", "HSE06 single points in our DFT code, with a search for lower electronic states (95 atoms): 44 s on one H100."]}